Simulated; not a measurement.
{"formula": "Ca3Ag4Al4", "space_group": "I-43m", "property": "electric field gradients and quadrupole couplings", "method": {"name": "r²SCAN", "program": "dft", "known_error": "In our tests on 74 crystals, 83 quadrupole couplings of various elements lay typically 10% from the measured ones, and within 25% four times in five, though small ones can be far off."}, "notes": ["The gradients are for atoms at rest. Vzz is the tensor's principal value of largest size. A coupling is the size of eQVzz/h, for the isotope's tabulated quadrupole moment Q (Stone, IAEA, INDC(NDS)-0833, 2021)."], "caution": "Some of these results are doubtful; see the notes after them.", "values": {"sites": {"Ca": {"Vzz_1e21_V_per_m2": -2.58, "asymmetry": 0.0, "isotope": "43Ca", "quadrupole_coupling_size_MHz": 2.55, "highest_NQR_line_MHz": 0.546}, "Ag": {"Vzz_1e21_V_per_m2": -8.12, "asymmetry": 0.0}, "Al": {"Vzz_1e21_V_per_m2": -0.72, "asymmetry": 0.0, "Vzz_axis": "along ⟨111⟩ (towards a neighbouring Ag)", "isotope": "27Al", "quadrupole_coupling_size_MHz": 2.56, "highest_NQR_line_MHz": 0.769}}}, "structure": {"cell": {"a": 7.924}, "sites": [["Ca", "6b", 0, 0.5, 0.5], ["Ag", "8c", 0.1952, 0.1952, 0.1952], ["Al", "8c", 0.3753, 0.3753, 0.3753]], "relaxed_in": "r²SCAN", "starting_structure": "a calculated one from the Alexandria database"}, "ground_state": {"method": "r²SCAN", "program": "dft", "energy_above_hull_meV_per_atom": 54, "magnetic_order": "none"}, "notes_on_the_results": {"notes": ["At Al, a coarser mesh of k-points changes the gradient by 8%.", "Among the atoms of Al, Vzz lies along 4 different directions.", "By Löwdin's projections, Al's p orbital along the axis of Vzz holds 0.88 electrons, and the two across it 0.95 each on average. These counts move charge from anions to cations, so they compare only between sites with like neighbours, and to about 0.03 electron. In our tests an imbalance of under 0.2 electron followed the gradient poorly.", "At Ca and Ag, a coarser mesh of k-points may change the gradient by up to a quarter, or by 0.04 × 10²¹ V/m² where it is small."]}, "run_times": {"this_property": ["r²SCAN single point with electric field gradients, 2 runs (11 atoms): 11 s (7×7×7 k-mesh) and 24 s (10×10×10 k-mesh) on 4 vCPUs (AMD EPYC).", "r²SCAN single point (11 atoms, 7×7×7 k-mesh): 17 s on 4 vCPUs (AMD EPYC).", "Together these used 3.5 vCPU-minutes."]}}